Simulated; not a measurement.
{"formula": "Ti3Cr2Ga6", "space_group": "Pmmn", "property": "magnetic ground state among collinear orders", "method": {"name": "r²SCAN", "program": "dft", "known_error": "On metals of V to Ni other than oxides and halides in our tests, it told rightly whether a magnet has a net moment or is an antiferromagnet in 82 of 96, made strong magnets' net moments 14% too large on average, and gave moments to 13 of 22 that have no magnetic order. Its competing phases and elements may have used any of our builds. Put on one zero, their energies agreed within 0.13 meV per atom in nine of ten, but about one magnetic run in fifty ended in another state."}, "notes": ["The moments are spins alone, and a site's is that within a sphere whose radius is about 0.4 of its atom's shortest bond.", "r²SCAN puts the magnetic metals Cr, Fe and Co too low in energy beside many of their compounds, so one that has been made can seem unstable, most of all where that element is among its competing phases.", "Plain r²SCAN's moments in the antiferromagnetic metals that we tested were about right where the measured ones are large, but 1 to 2 μB too high where those are about 2 μB or less. Plain r²SCAN also gives moments, small or large, to many metals that have no magnetic order."], "caution": "Some of these results are doubtful; see the notes after them.", "structure": {"origin_choice": 2, "cell": {"a": 5.247, "b": 8.538, "c": 7.566}, "sites": [["Ti", "2a", 0.25, 0.25, 0.2223], ["Ti", "4e", 0.25, 0.526, 0.6427], ["Cr", "4c", 0, 0, 0], ["Ga", "2a", 0.25, 0.25, 0.8667], ["Ga", "2b", 0.25, 0.75, 0.9054], ["Ga", "4e", 0.25, 0.5502, 0.2825], ["Ga", "4f", 0.0079, 0.25, 0.5332]], "relaxed_in": "r²SCAN", "starting_structure": "a guess, made by putting other elements into a known structure and scaling its cell"}, "values": {"magnetic_order": "antiferromagnetic", "kind_of_order_is_decided_in_this_method": true, "net_moment_μB_per_formula_unit": 0.0, "site_moments_μB": {"Cr": [2.81, -2.81]}, "list_of_orders": [{"order": "the ground state's order (spins opposed in all of the Cr–Cr pairs at 2.62 Å, none at 4.27 Å and none at 7.57 Å)", "energy_meV_per_magnetic_atom": -317}, {"order": "spins opposed in all of the Cr–Cr pairs at 2.62 Å, none at 4.27 Å and all at 7.57 Å", "energy_meV_per_magnetic_atom": -293}, {"order": "spins opposed in all of the Cr–Cr pairs at 2.62 Å, all at 4.27 Å and none at 7.57 Å", "energy_meV_per_magnetic_atom": -195}, {"order": "spins opposed in half of the Cr–Cr pairs at 2.62 Å, half at 4.27 Å and all at 7.57 Å", "energy_meV_per_magnetic_atom": -97}, {"order": "parallel spins", "energy_meV_per_magnetic_atom": 0}]}, "ground_state": {"method": "r²SCAN", "program": "dft", "energy_above_hull_meV_per_atom": 32}, "notes_on_the_results": {"notes": ["By their coarse meshes of k-points, the list's energies can be several meV off.", "Spins are opposed in all of the Cr–Cr pairs at 2.62 Å. The spins form alternating (100) layers, 2.6 Å apart.", "This is the lowest state found from 35 collinear starts. The list's distances and energies, per Cr, are from rougher runs with fewer k-points, on one structure close to the final one. With the two compared states relaxed and with the full k-points, this state lies 213 meV per Cr below parallel spins. The list leaves out further states, from −22 up."]}}